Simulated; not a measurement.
{"formula": "Fe14CoZn", "space_group": "Cmmm", "property": "plasma frequency and Fermi velocity", "method": {"name": "r²SCAN", "program": "The DFT code and BoltzTraP2 26.3.1", "known_error": "In our tests on 28 metals, its plasma frequencies missed the measured ones by 13% in the median and were mostly too high, most of all in the magnets Fe and FeSn, at 1.7 and 2.6 times the measured."}, "notes": ["BoltzTraP2 interpolated the bands from 3543 irreducible k-points. The sums over the Fermi surface are at 300 K, without spin–orbit coupling. The plasma frequency is Drude's, unscreened. All electrons are taken to have one mean free path λ, which isn't calculated. Correlations that make electrons heavier are left out.", "These are the figures of the magnetic order that is given, and can change much with that order.", "The remaining notes are on the crystal's structure and ground state.", "r²SCAN puts the magnetic metals Cr, Fe and Co too low in energy beside many of their compounds, so one that has been made can seem unstable, most of all where that element is among its competing phases.", "r²SCAN can give a metal moments that are too large, or that the real one lacks, and can choose the wrong order."], "structure": {"cell": {"a": 5.758, "b": 8.088, "c": 8.069}, "sites": [["Fe", "2a", 0, 0, 0], ["Fe", "2b", 0.5, 0, 0], ["Fe", "4e", 0.25, 0.25, 0], ["Fe", "4f", 0.25, 0.25, 0.5], ["Fe", "8n", 0, 0.2475, 0.2496], ["Fe", "8o", 0.256, 0, 0.2499], ["Co", "2c", 0.5, 0, 0.5], ["Zn", "2d", 0, 0, 0.5]], "relaxed_in": "r²SCAN", "starting_structure": "a calculated one from the Alexandria database"}, "values": {"plasma_frequency_eV": 5.24, "rms_fermi_velocity_1e5_m_per_s": 4.72, "resistivity_times_mean_free_path_1e-16_ohm_m2": 11.1, "lowest_plasma_frequency_eV": 5.11, "highest_plasma_frequency_eV": 5.43, "resistivity_times_mean_free_path_along_best_axis_1e-16_ohm_m2": 9.25, "resistivity_times_mean_free_path_along_worst_axis_1e-16_ohm_m2": 12.5, "spin_polarisation_of_current_percent": 63}, "ground_state": {"method": "r²SCAN", "program": "dft", "energy_above_hull_meV_per_atom": 9, "magnetic_order": "ferromagnetic"}, "notes_on_the_results": {"notes": ["The plasma frequency is 5.43 eV along a, 5.18 along b and 5.11 along c, with a root mean square of 5.24.", "The resistivity times λ is 9.25 × 10⁻¹⁶ Ω m² along a, 12.3 along b and 12.5 along c, with a harmonic mean of 11.1.", "The mean plasma frequency is 4.73 eV for the majority spin and 2.25 eV for the minority spin, which add in squares. In these sums the two spins have 0.14 and 0.42 states per eV and atom, with root-mean-square velocities of 8.58 and 2.33 × 10⁵ m/s. With one relaxation time, the current's spin polarisation is 63%, in favour of the majority spin."]}, "run_times": {"this_property": ["r²SCAN single point with band energies, 34 runs (16 atoms, 1,152 k-points, spin-polarised): from 88 s (bands at 78 k-points) to 3.4 min (bands at 236 k-points) on 16 vCPUs (Intel Xeon), summing to 78 min.", "BoltzTraP2, band interpolation and Boltzmann transport, 4 runs (16 atoms): from 22 s (26 bands, 508 irreducible k-points) to 43 s (26 bands, 1,281 irreducible k-points) on 4 vCPUs (AMD EPYC), summing to 2.0 min.", "BoltzTraP2, band interpolation and Boltzmann transport (16 atoms, 26 bands, 3,543 irreducible k-points): 1.7 min on 32 vCPUs (AMD EPYC).", "Together these used 22 vCPU-hours."]}}